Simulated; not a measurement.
{"defect": "Al in place of Hf", "place": "0.2 Å into the amorphous HfO₂ from interface 2, amorphous HfO₂ over amorphous SiO₂", "stack": "amorphous HfO₂ on amorphous SiO₂", "series": ["an impurity on one Hf site of amorphous HfO₂ (at atom Hf21) in a stack of amorphous HfO₂ on amorphous SiO₂, by its element"], "model": "The clean cell has 225 atoms and is 11.0 × 11.0 Å in the plane. It repeats 12 Å of amorphous HfO₂ and 12 Å of amorphous SiO₂, with no vacuum. The periodic stack has 12 Å of amorphous HfO₂ and 12 Å of amorphous SiO₂, with two abrupt interfaces and no hydrogen. Both glasses were melted and quenched together, with walls to keep their cations from mixing, on the learned potential NEP89, and then annealed on the learned potential PET-MAD, while a restraint kept the layers from polarising along the normal. This one was chosen from 12 that r²SCAN relaxed, by their energies, gaps, built-in fields and odd coordinations. r²SCAN aged it by keeping whichever of 441 local disturbances lowered it, and relaxed its atoms and its period at a fixed area. It is one model of many possible local structures.", "method": "Plane-wave PAW DFT in our DFT code, with waves that fade out about a cutoff of 510 eV and end at 561, the one k-point (¼, ¼, ¼) and 0.01 eV of Gaussian smearing. The meta-GGA r²SCAN and the screened hybrid HSE06 each relaxed all the atoms, at a fixed lattice. The learned potential PET-MAD, which knows no charge, relaxed 50 starts near this site and proposed 16 forms. Rough neutral single points, and then the relaxed states' orbitals, suggested which charges could be stable with the Fermi level between about -0.5 and 7.0 eV on HSE06's scale below. No charge past ±4 was tried, nor past ±2 in a cell that differs from the clean one only by an O atom or an added H. r²SCAN relaxed the likeliest forms, and some that were built by rule, with the charge +3, +2, +1, 0 or −1. In each charge that it held, it also relaxed any new form among the lowest two that another learned potential found from those forms and 32 or more distortions. That search had two rounds, whose starts and forms are counted together, repeats included. The second had more and other distortions, and handed up to twice as many forms to r²SCAN. HSE06 relaxed the lowest of them and further starts, with the charge +1, 0 or −1. Each charge's lowest state was then solved again, in every functional, with a free spin and a search for lower electronic states. A charge counts only if it stays at the defect. Its periodic images are removed by this study's own solution of Komsa and Pasquarello's model, with a Gaussian charge and a fitted dipole between layers of calculated permittivity, lined up at the far atoms. As a check, HSE06 relaxed each state again in a cell of twice the area, without that search. A layer's band edges are calculated apart, in the same functional on a k-mesh, and lined up by the potential at its inner atoms. They are the bulk material's, and lack a thin layer's confinement, though a monolayer's are those of the lone sheet. A crystal's have r²SCAN's shift from spin–orbit coupling, which nothing else has, and a glass's lie in the tails of its bands. No energy has vibrations or temperature.", "known_errors": "Against 10 measured levels of dangling bonds at Si and SiC under SiO₂, HSE06 was 0.58 eV off on average (28% of the gap). That failed our check, as it did no better between like cases than predicting no change. On Si its +1/0 levels were on average 0.31 eV too low (28%), and its 0/−1 levels 0.13 eV too high (12%). On SiC those of a C adatom over a second-layer C, which may not be the measured centre, were 2.01 eV too high (62%). Against 46 measured levels of main-group defects in bulk crystals, placed in the middle of such stacks' channels, HSE06 gave a value for 43, and was 0.13 eV off on average (7% of the gap). That missed our marks, but beat predicting no change between like cases. Against 24 measured levels of transition metals placed likewise, HSE06 was 0.18 eV off on average (13% of the gap). That passed our check. Against 9 measured levels in insulators, which are less surely assigned, HSE06 gave a value for 7, and was 0.54 eV off on average (8% of the insulator's calculated gap), mostly too low. That missed our marks, but beat predicting no change between like cases. Against 36 measured valence offsets at insulators, HSE06 was 0.73 eV off on average (36% of their size), mostly too low. That missed our marks, but beat predicting no change between like cases. HSE06's isotropic hyperfine couplings were a median of 22% from 9 measured ones. That missed our marks, but beat predicting no change between like cases. This stack's HSE06 barrier for holes from amorphous HfO₂ into amorphous SiO₂, as a mean over its interfaces, is 0.37 eV (36%) under the median of 2 laboratories' measurements. A 4×4 k-mesh moved r²SCAN's formation energies of seven defects by up to 0.03 eV (about 1%) in a stack on Si that is 12 Å wide, and a Si vacancy's by 0.18 eV (about 5%) in one of 11 Å. The search for forms had one round unless the method says two, and it can miss a lower one, above all in a glass. After one round, a harder search put some charge over 0.1 eV lower in r²SCAN in 18 of 70 random defects, by 0.55 eV on average (19% of those formation energies) and up to 1.3. After two, a third round did so in 8 of 50 others, by 0.47 eV on average (23% of those formation energies) and up to 1.0. A state with fewer than two unpaired electrons had our DFT code's light search for lower electronic states, and its standard one lowered none of 180 such states. In 139 defects, VASP's r²SCAN levels on the same structures differed by 0.02 eV on average (0.8% of the first layer's HSE06 gap).", "notes": ["In HSE06's charge 0 and −1 the atoms that have moved or rebonded reach nearly or right across the cell, so that form may need its own periodic images. ", "A level within about 1 eV of an edge of amorphous HfO₂ may be that of a carrier which the glass traps by itself, beside the defect."], "conventions": "Edges, levels and orbitals count from each functional's own valence edge of amorphous HfO₂, where that layer comes nearest to the defect. A formation energy has the Fermi level there, and exchanges atoms with fcc Al and hcp Hf. A solid element has its r²SCAN structure, a dense k-mesh, and no spin unless it's Cr, Mn, Fe, Co or Ni. A hybrid's energy for a metal is a doubtful zero, as the program often warned there of an unstable state, and its search lowered Co and Ni by 0.1 to 0.3 eV an atom. Atoms keep their numbers in the clean stack. The near atoms' places count from the defect's centre, with z across the layers. Each is at its periodic image nearest that, so a bond may cross the cell's edge. An IAO charge is an atom's charge in our DFT code's intrinsic atomic orbitals. A distortion includes any shift of whole layers against each other, which so small a cell can exaggerate.", "the_site_in_the_clean_stack_in_HSE06": {"atoms": [{"atom": "Hf21", "bonds_angstrom": ["O 2.034", "O 2.037", "O 2.109", "O 2.109", "O 2.209", "O 2.269", "O 2.329"], "iao_charge": 1.64}]}, "band_edges_eV": {"HSE06": {"amorphous HfO₂": {"valence": 0.0, "conduction": 5.55}, "amorphous SiO₂": {"valence": -0.47, "conduction": 7.01}}, "HISS": {"amorphous HfO₂": {"valence": 0.0, "conduction": 6.36}, "amorphous SiO₂": {"valence": -0.58, "conduction": 7.96}}, "TASK": {"amorphous HfO₂": {"valence": 0.0, "conduction": 5.32}, "amorphous SiO₂": {"valence": -0.48, "conduction": 8.01}}, "r²SCAN": {"amorphous HfO₂": {"valence": 0.0, "conduction": 4.44}, "amorphous SiO₂": {"valence": -0.39, "conduction": 5.97}}}, "lowest held charges as the Fermi level rises through the gap of amorphous HfO₂": {"HSE06": ["0", "−1"], "HISS": ["0", "−1"], "TASK": ["0", "−1"], "r²SCAN": ["−1"]}, "charge_transition_levels": [{"charges": "0/−1", "eV": {"HSE06": 0.81, "HISS": 1.16, "TASK": 0.11}, "against amorphous HfO₂": {"in the gap": ["HSE06", "HISS", "TASK"]}, "in_HSE06": {"both_charges_can_be_the_lowest": true, "mass_weighted_distortion_angstrom_root_u": 7.6, "that without the shift of the whole amorphous HfO₂ against the rest": 6.9, "from the edges of amorphous HfO₂, eV": {"over_valence": 0.81, "under_conduction": 4.74}, "from the edges of amorphous SiO₂, eV": {"over_valence": 1.28, "under_conduction": 6.2}, "at the fixed atoms of charge 0": {"vertical_level_eV": 2.95, "relaxation_energy_eV": 2.14}}}], "charge_states": [{"charge": "0", "formation_energy_eV": {"HSE06": 4.26, "HISS": 4.56}, "in_HSE06": {"net_spin_moment_mu_B": 1, "atoms": [{"atom": "Al226", "bonds_angstrom": {"O170": 1.732, "O85": 1.781, "O187": 1.794, "O115": 1.795}, "bond_angles_degrees": [84.4, 89.8, 90.8, 105.8, 129.9, 137.1], "iao_charge": 1.31}, {"atom": "O59", "bonds_angstrom": {"Si128": 1.65, "Hf16": 2.126}, "bond_angles_degrees": [146.4], "iao_charge": -0.67, "iao_charge_in_the_clean_stack": -0.88}, {"atom": "O208", "bonds_angstrom": {"Si150": 1.655, "Hf16": 2.068}, "bond_angles_degrees": [132.4], "iao_charge": -0.65, "iao_charge_in_the_clean_stack": -0.85}, {"atom": "Hf5", "bonds_angstrom": {"O218": 2.053, "O183": 2.084, "O213": 2.141, "O212": 2.149, "O63": 2.157, "O54": 2.198, "O214": 2.363}, "iao_charge": 1.61, "iao_charge_in_the_clean_stack": 1.62}, {"atom": "O170", "bonds_angstrom": {"Si138": 1.63, "Al226": 1.732}, "bond_angles_degrees": [150.7], "iao_charge": -0.93, "iao_charge_in_the_clean_stack": -0.86}, {"atom": "Hf28", "bonds_angstrom": {"O75": 2.014, "O115": 2.025, "O183": 2.08, "O216": 2.086, "O92": 2.093, "O89": 2.291}, "iao_charge": 1.6, "iao_charge_in_the_clean_stack": 1.59}, {"atom": "O212", "bonds_angstrom": {"Hf4": 2.044, "Hf13": 2.075, "Hf5": 2.149}, "bond_angles_degrees": [95.5, 101.2, 125.9], "iao_charge": -0.76, "iao_charge_in_the_clean_stack": -0.78}], "new_bonds_angstrom": {"Hf22–O102": 2.33, "O85–Al226": 1.78, "O115–Al226": 1.79, "O170–Al226": 1.73, "O187–Al226": 1.79}, "broken_bonds_angstrom": {"Hf5–O170": 3.33, "Hf28–O212": 2.88}, "largest_move_of_a_host_atom_angstrom": {"within 5 Å": 0.68, "beyond": 0.46}, "hirshfeld_spins": {"O59": 0.46, "O208": 0.44}, "hyperfine_couplings_MHz": [{"atom": "O208", "isotope": "O-17", "isotropic": -78.5, "principal_values": [-236.6, 0.1, 1.1]}, {"atom": "O59", "isotope": "O-17", "isotropic": -63.2, "principal_values": [-226.3, 17.7, 18.8]}, {"atom": "Si128", "isotope": "Si-29", "isotropic": 19.6, "principal_values": [18.1, 19.9, 20.7]}, {"atom": "O62", "isotope": "O-17", "isotropic": -9.6, "principal_values": [-14.9, -7.0, -6.8]}], "localised_orbitals": [{"eV": 2.18, "spin": "down", "filling": 0.0, "share_on_the_near_atoms": 0.48, "largest_shares": {"O59": 0.44, "O208": 0.41}}], "included_correction_for_periodic_images_eV": 0.0, "near_atoms_angstrom": {"Al226": [0.0, 0.0, 0.0], "O170": [1.15, -1.16, -0.57], "O85": [-0.25, 1.7, -0.48], "O187": [0.6, 0.55, 1.6], "O115": [-1.6, -0.03, 0.81], "O62": [-1.76, -1.25, -1.76], "Hf31": [-1.17, 1.8, 1.81], "O102": [-0.23, -2.35, 1.78], "Si146": [-1.53, 2.47, -1.12], "Si138": [2.35, -1.59, -1.58], "Hf15": [0.23, -0.97, 3.19], "O118": [-2.37, 1.4, -1.99], "O208": [-0.42, -3.3, -0.93], "Si150": [-1.97, -2.73, -1.07], "Si132": [-2.98, -0.13, -1.96], "O63": [2.34, -0.61, 2.69], "O67": [2.69, -0.35, -2.52], "Hf28": [-3.42, -0.84, 1.15], "O216": [-2.62, -2.6, 0.38], "O54": [3.58, 0.81, 0.75], "Hf16": [0.77, -3.72, 0.7], "O75": [-3.96, -0.35, -0.72], "O89": [-3.23, 0.99, 2.52], "O213": [3.67, -1.95, -0.68], "Hf5": [3.88, -1.28, 1.34], "O214": [2.65, -3.28, 1.12], "O92": [-3.23, -2.2, 2.74], "Si128": [0.22, 4.78, -1.86], "O59": [0.08, -5.37, -0.45], "O183": [-5.33, -0.28, 1.75], "O218": [4.12, -2.19, 3.16], "Hf4": [4.35, -4.05, 0.02], "O212": [5.43, -2.76, 1.18], "Hf13": [-5.07, -3.04, 3.17]}}}, {"charge": "−1", "formation_energy_eV": {"HSE06": 5.07, "HISS": 5.73, "r²SCAN": 4.33}, "in_HSE06": {"net_spin_moment_mu_B": 0, "atoms": [{"atom": "Al226", "bonds_angstrom": {"O170": 1.714, "O85": 1.784, "O115": 1.805, "O187": 1.838}, "bond_angles_degrees": [81.5, 86.8, 90.6, 100.5, 124.7, 144.7], "iao_charge": 1.3}, {"atom": "Hf5", "bonds_angstrom": {"O218": 2.061, "O183": 2.072, "O213": 2.108, "O212": 2.133, "O63": 2.152, "O54": 2.217, "O214": 2.498}, "iao_charge": 1.6, "iao_charge_in_the_clean_stack": 1.62}, {"atom": "O170", "bonds_angstrom": {"Si138": 1.605, "Al226": 1.714}, "bond_angles_degrees": [159.0], "iao_charge": -0.94, "iao_charge_in_the_clean_stack": -0.86}, {"atom": "Hf28", "bonds_angstrom": {"O115": 2.019, "O75": 2.02, "O216": 2.023, "O183": 2.082, "O92": 2.108, "O89": 2.361}, "iao_charge": 1.59, "iao_charge_in_the_clean_stack": 1.59}, {"atom": "O212", "bonds_angstrom": {"Hf13": 2.061, "Hf4": 2.073, "Hf5": 2.133}, "bond_angles_degrees": [95.4, 102.4, 126.8], "iao_charge": -0.77, "iao_charge_in_the_clean_stack": -0.78}], "new_bonds_angstrom": {"Hf22–O102": 2.22, "O85–Al226": 1.78, "O115–Al226": 1.81, "O170–Al226": 1.71, "O187–Al226": 1.84}, "broken_bonds_angstrom": {"Hf5–O170": 3.27, "Hf28–O212": 2.85}, "largest_move_of_a_host_atom_angstrom": {"within 5 Å": 0.64, "beyond": 0.27}, "included_correction_for_periodic_images_eV": 0.1, "near_atoms_angstrom": {"Al226": [-0.09, 0.0, -0.03], "O170": [1.22, -0.95, -0.59], "O187": [0.56, 0.55, 1.59], "O85": [-0.32, 1.73, -0.41], "O115": [-1.64, -0.02, 0.89], "O62": [-1.67, -1.05, -1.66], "Hf31": [-1.19, 1.84, 1.81], "O102": [-0.32, -2.4, 1.9], "Si146": [-1.54, 2.57, -1.09], "Si138": [2.36, -1.5, -1.57], "O208": [-0.42, -3.15, -0.79], "Hf15": [0.19, -0.95, 3.15], "Si150": [-1.89, -2.6, -1.04], "O118": [-2.39, 1.53, -2.01], "Si132": [-2.95, -0.01, -1.95], "O63": [2.31, -0.6, 2.67], "O216": [-2.72, -2.51, 0.32], "O54": [3.55, 0.87, 0.73], "Hf28": [-3.48, -0.82, 1.14], "O67": [2.8, -0.31, -2.54], "O75": [-3.96, -0.22, -0.73], "O213": [3.67, -1.89, -0.67], "Hf5": [3.86, -1.25, 1.32], "O89": [-3.27, 1.05, 2.56], "O214": [2.58, -3.37, 1.01], "O92": [-3.29, -2.19, 2.74], "O218": [4.07, -2.19, 3.15], "O183": [-5.38, -0.23, 1.74], "Hf4": [4.33, -3.99, -0.06], "O212": [5.39, -2.72, 1.18], "Hf13": [-5.12, -3.04, 3.16]}}, "higher_forms_without_the_electronic_search": {"r²SCAN": [{"eV_higher": 0.38, "net_spin_moment_mu_B": 0, "new_bonds_angstrom": {"O102–Al226": 1.87, "O115–Al226": 1.8, "O170–Al226": 1.81, "O187–Al226": 1.88, "O208–Al226": 1.99}}]}}], "to_add_to_HSE06's_formation_energies_eV": {"with Hf from amorphous HfO₂ that is in equilibrium with the element O": -10.39}, "charges_tried_and_not_held": {"HSE06": {"+1": "the charge or a change of bonds went elsewhere in the stack"}, "r²SCAN": {"+3": "a hole lay in the stack's own filled states, wholly or in part", "+2": "a hole lay in the stack's own filled states, wholly or in part", "+1": "the charge or a change of bonds went elsewhere in the stack", "0": "a hole lay in the stack's own filled states, wholly or in part"}}, "agreement_of_the_functionals": {"formation_energies_of_one_sign": "2 of 2"}, "run_times": ["r²SCAN relaxation in our DFT code (225 atoms): 109 s on 16 vCPUs (AMD EPYC).", "search of the defect's forms with the learned potential PET-MAD, 2 runs (225 atoms): 179 to 199 s each on 16 vCPUs (AMD EPYC, Intel Xeon).", "r²SCAN single point with a search for lower states in our DFT code (225 atoms): 203 s on 16 vCPUs (AMD EPYC).", "r²SCAN rough single points on the proposed forms in our DFT code, 4 runs (225 atoms): 170 to 357 s each on 16 vCPUs (AMD EPYC 9755, Intel Xeon, Intel Xeon Platinum 8375C).", "r²SCAN relaxation in our DFT code, 16 runs (225 atoms): 13 to 31 s each on one H100.", "relaxations with a learned potential, and not DFT, 2 runs (225 atoms): 7 to 19 s each on one shared H100.", "r²SCAN single point with a search for lower states in our DFT code (225 atoms): 15 s on one H100.", "HSE06 relaxation in our DFT code (225 atoms): 633 s on 16 vCPUs (AMD EPYC).", "HSE06 single point with a search for lower states in our DFT code (225 atoms): 48 s on one H200.", "HSE06 relaxation in our DFT code, 8 runs (225 to 450 atoms): 20 to 169 s each on one H100.", "HSE06 single point with a search for lower states in our DFT code, 3 runs (225 atoms): 44 to 50 s each on one H100.", "HISS single point with a search for lower states in our DFT code, 2 runs (225 atoms): 61 to 64 s each on one H100.", "HISS single point with a search for lower states in our DFT code (225 atoms): 75 s on one H200.", "TASK single point with a search for lower states in our DFT code, 2 runs (225 atoms): 15 s each on one H100.", "TASK single point with a search for lower states in our DFT code (225 atoms): 191 s on 16 vCPUs (AMD EPYC)."]}